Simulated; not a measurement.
{"formula": "Zn2P2S6", "space_group": "C2/m", "property": "an insulator's quasiparticle gap, as photoemission measures it", "method": {"name": "G₀W₀, starting from the crystal as relaxed in r²SCAN+rVV10", "program": "dft", "settings": {"start": "PBE"}, "as_run": ["G₀W₀ from PBE, by the DFT code, on the structure that r²SCAN+rVV10 relaxed in the DFT code, with the screening's full dependence on frequency and without spin–orbit coupling or phonons."], "by_quantity": ["band gap, least direct gap: G₀W₀ from PBE"], "in_general": "One step of many-body perturbation theory corrects a starting functional's band edges for screened exchange and correlation. Excitons, phonons and spin–orbit coupling, which usually lower absorption edges, are left out. Started from r²SCAN it averaged 0.1 eV above 24 simple solids' measured gaps, and started from HSE06 0.3, scattering by 0.2. From r²SCAN, shallow filled d levels left gaps too narrow, by 1.4 eV in CuCl and 0.5 in ZnO, probably partly because our basis is incomplete. The DFT code calculates the quasiparticle levels. Our own scripts extrapolate them in plane waves and k-points, interpolate the corrections onto the crystal's denser bands, and for heavy atoms may estimate spin–orbit coupling from its effect in r²SCAN.", "caveats": ["One step of GW depends on its start. From PBE it usually leaves gaps too narrow, most with shallow filled d levels, or where it more than doubles PBE's gap."]}, "notes": ["G₀W₀ from PBE, by the DFT code, on the structure that r²SCAN+rVV10 relaxed in the DFT code, with the screening's full dependence on frequency and without spin–orbit coupling or phonons."], "caution": "Some of these results are doubtful; see the notes after them.", "structure": {"cell": {"a": 5.946, "b": 10.297, "c": 6.758, "beta": 106.93}, "sites": [["Zn", "4g", 0, 0.1674, 0], ["P", "4i", 0.4434, 0, 0.8303], ["S", "4i", 0.2505, 0, 0.2462], ["S", "8j", 0.2474, 0.3345, 0.2474]], "relaxed_in": "r²SCAN+rVV10", "starting_structure": "a calculated one from the Materials Project"}, "values": {"band_gap_by_G₀W₀_from_PBE_in_eV": 3.23, "least_direct_gap_by_G₀W₀_from_PBE_in_eV": 3.71, "excess_of_the_least_direct_gap_over_the_band_gap_by_G₀W₀_from_PBE_in_eV": 0.48}, "notes_on_the_results": {"notes": ["Band gap by G₀W₀: 3.23 eV, indirect, from a point near k = (0.33, 1, −0.4) to Γ. The least direct gap is 3.71 eV, at Γ. Here k is in the reciprocal axes of the conventional cell.", "In PBE, G₀W₀'s two edge states lie 2.02 eV apart. With bare exact exchange in place of PBE's exchange and correlation they would lie 9.5 eV apart, so screening takes back 6.3 eV. The quasiparticles' weights Z are 0.76 at the top and 0.79 at the bottom.", "Convergence: 64 k-points, with the screening and the empty bands cut off at 100 eV, give an unconverged 3.20 eV. Extrapolating the mesh, from 24 and 64 points, changes that by +0.01 eV. Extrapolating the basis, by runs with harder PAW files and cutoffs of up to 260 eV on a coarser mesh, and by a remainder that is fitted to higher cutoffs in small cells, changes it by +0.01 eV. An edge lies between the mesh's points, where the correction is interpolated. The numerical error is about ±0.06 eV, mostly from the basis.", "Spin–orbit coupling changes r²SCAN's gap by under 0.02 eV."], "on_the_method": {"caveats": ["An edge lies between the mesh's points, where the correction is interpolated. The numerical error is about ±0.06 eV, mostly from the basis."], "uncertainty_of_the_calculation": {"band gap": "0.06 eV"}}}, "run_times": {"this_calculation": ["G₀W₀@PBE quasiparticle energies with their ground state, 4 runs (10 atoms): from 29 s (4 k-points, 484 bands, 100 eV screening cutoff) to 3.1 min (24 k-points, 484 bands, 100 eV screening cutoff) on 4 vCPUs, summing to 5.8 min.", "G₀W₀@PBE quasiparticle energies with their ground state, 2 runs (10 atoms): 3.4 min (4 k-points, 1,927 bands, 260 eV screening cutoff) and 7.0 min (4×4×4 k-mesh, 484 bands, 100 eV screening cutoff) on 16 vCPUs (AMD EPYC).", "r²SCAN+rVV10 single point with band energies (10 atoms, 48 k-points, bands at 24 k-points): 5 s on 4 vCPUs (AMD EPYC).", "r²SCAN single point, 2 runs (10 atoms): 4 s (48 k-points) and 12 s (192 k-points) on 4 vCPUs.", "r²SCAN single point with band energies, 4 runs (10 atoms, 48 k-points): from 6 s (bands at 3 k-points) to 14 s (bands at 119 k-points) on 4 vCPUs, summing to 43 s.", "r²SCAN+SOC single point with band energies (10 atoms, 48 k-points, with a search for the band edges over many further k-points): 8 s on 16 vCPUs (AMD EPYC).", "Together these used 3.3 vCPU-hours."]}}